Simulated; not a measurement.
{"layers_of": "CH", "formula": "CH", "series": "Only the coverage changes.", "face": "Mo(110)", "about": "Part of a network of reactions for the thermal atomic layer deposition of Mo on itself. The slab was cut from the crystal at rev-vdW-DF2's lattice (a = 3.149 Å), and is 6.7 Å thick, with its lowest 50% of atoms held. In rev-vdW-DF2's tests of this slab with Cl, CO and an adatom, a finer k-mesh than the energies' moved an energy of adsorption by up to 0.03 eV (1.5%), a wider cell (where the site was the same) by 0.02 eV (0.8%), and more held layers by 0.02 eV (0.9%), where the percentages are of those energies' mean size. ", "method": "Plane-wave PAW DFT in our DFT code. rev-vdW-DF2 made the structures and vibrations, from starts that learned potentials proposed, and r²SCAN+rVV10, optB88-vdW and RPBE are single points on those structures. optB88-vdW is close kin to rev-vdW-DF2, so their agreement shows little. RPBE has no dispersion, so it binds large fragments too weakly, to the slab and to each other. A star marks what is adsorbed. Energies are electronic, with no zero-point energy unless they say so. PET-MAD ran with D3 dispersion. The slab is Mo64, with its lowest 32 atoms held, in a cell of 1.12 nm² by 22.5 Å, with a dipole correction. Its k-mesh is 2×2 shifted for structures and 3×3 for energies, which are extrapolated from a Gaussian smearing of 0.2 eV. Each energy had a search for lower electronic states. rev-vdW-DF2's also tested for a magnet, and the other methods have spin only where it found one. Each layer is the lowest that was found with every copy whole and touching the slab, and with no atom of the slab over about 1.8 Å from its site. It has to repeat with the cell, so an order that doesn't fit is missed. Copies may not come within bonding distance, of about 1.25 single bonds, except by metal, Si or B atoms, or as bare P. Nothing here tests a layer against breaking up, or against a compound of the film.", "known_errors": ["Against 9 binding energies of H, O and small molecules on Ru, Rh and Ir, derived from measurements, the mean absolute error was 0.33 eV (29% of the mean size) in rev-vdW-DF2, 0.49 (43%) in r²SCAN+rVV10, 0.33 (29%) in optB88-vdW and 0.29 (25%) in RPBE. In rev-vdW-DF2, all of them were too strong. RPBE's error is mostly that of NH₃ and two alkanes, which it binds too weakly or not at all. In rev-vdW-DF2, 7 differences between them of over 0.2 eV (0.61 on average) were 25% off, and 100% had the right sign. So rev-vdW-DF2 missed our pass mark (0.2 eV and 25%, with differences under 50% off and 85% right in sign). Trends between faces are barely tested. No measured case had a halogen, a precursor or a large ligand, or was on Mo or a compound.", "Against the 7 densest layers seen in vacuum on Ru and Rh, the mean absolute error was 0.10 of a layer (17% of the mean size) in rev-vdW-DF2, 0.14 (23%) in r²SCAN+rVV10, 0.10 (17%) in optB88-vdW and 0.08 (14%) in RPBE. Ours end where one more molecule binds by under 30 kT, partly at assumed temperatures, and Cl's and Br's were 56% and 31% too dense in rev-vdW-DF2, though slow sticking may limit the measured ones. Against 2 measured falls of binding with coverage on Ru, the mean absolute error was 0.18 eV (41% of the mean size) in rev-vdW-DF2, 0.15 (34%) in r²SCAN+rVV10, 0.18 (40%) in optB88-vdW and 0.07 (16%) in RPBE. So rev-vdW-DF2 met our pass mark (20% in the layers, and 0.2 eV and 50% in the falls). No measured case was of a large ligand, or on Mo or a compound.", "For 42 random fragments and faces, a search twice as long from another seed differed by 0.010 eV a copy on average over 216 counts (4% of their mean change with coverage), and 0.24 at worst, where no atom of the slab had moved by over 0.8 Å. Where one had, it was 0.037 eV a copy on average over 69 counts (11% of their mean change with coverage), and 0.23 at worst.", "In 54 random cases with no spin in the narrower cells, VASP's r²SCAN+rVV10 gave the changes in a copy's mean energy with coverage within 0.011 eV of this program's on average (2.4% of their mean size), and 0.05 eV at worst."], "search": "At each count the learned potential PET-MAD began 80 to 128 relaxations, of ordered and random arrangements and of changes to the lowest. Another learned potential also ranked the lowest, with short anneals. DFT relaxed up to 4 of each count, and a lower one may exist.", "reaction": "CH4(g) → CH* + 1.5 H2(g)", "how_to_read": "A further copy's energy is the mean for those added since the row before. Structures have z from the clean slab's highest atom. Distances between copies leave out H. Only the last listed copy vibrates, with everything else still, and it needn't be a typical one.", "clean_face_in_rev-vdW-DF2": {"sides_Å": [[10.91, 0.0], [-3.64, 10.28]], "repeats_of_its_smallest_cell": 16, "work_function_eV": 4.84, "highest_atoms_Å": "Mo 0.00 0.00 -2.14; Mo -0.91 2.57 -2.14; Mo -1.82 5.14 -2.14; Mo -2.73 7.71 -2.14; Mo 2.73 0.00 -2.14; Mo 1.82 2.57 -2.14; Mo 0.91 5.14 -2.14; Mo 0.00 7.71 -2.14; Mo 5.45 0.00 -2.14; Mo 4.54 2.57 -2.14; Mo 3.64 5.14 -2.14; Mo 2.73 7.71 -2.14; Mo 8.18 0.00 -2.14; Mo 7.27 2.57 -2.14; Mo 6.36 5.14 -2.14; Mo 5.45 7.71 -2.14; Mo 0.91 1.28 0.00; Mo 0.00 3.86 0.00; Mo -0.91 6.43 0.00; Mo -1.82 9.00 0.00; Mo 3.64 1.29 0.00; Mo 2.73 3.86 0.00; Mo 1.82 6.43 0.00; Mo 0.91 9.00 0.00; Mo 6.36 1.29 0.00; Mo 5.45 3.86 0.00; Mo 4.54 6.43 0.00; Mo 3.64 9.00 0.00; Mo 9.09 1.29 0.00; Mo 8.18 3.86 0.00; Mo 7.27 6.43 0.00; Mo 6.36 9.00 0.00"}, "layers": [{"copies": 1, "per_nm²": 0.9, "each_further_copy_eV": {"rev-vdW-DF2": 0.17, "r²SCAN+rVV10": 0.16, "optB88-vdW": 0.21, "RPBE": 0.54, "range": "0.38 eV, 141% of their mean size (0.05 eV without RPBE)", "signs": "agree"}, "in_rev-vdW-DF2": {"copies_by_their_bonds": {"C to 4 Mo": 1}, "bonds_to_the_slab_Å": {"C–Mo": "2.07 to 2.45"}, "mean_bader_charge_e": -0.98, "work_function_eV": 4.75, "largest_move_of_a_slab_atom_Å": 0.11, "the_last_copy's_wavenumbers_cm-1": "224 493 523 603 653 2948", "structure_Å": "C -2.73 7.71 1.24; H -2.72 7.71 2.35"}}, {"copies": 4, "per_nm²": 3.6, "each_further_copy_eV": {"rev-vdW-DF2": 0.1, "r²SCAN+rVV10": 0.06, "optB88-vdW": 0.14, "RPBE": 0.46, "range": "0.40 eV, 211% of their mean size (0.08 eV without RPBE)", "signs": "agree"}, "mean_of_all_copies_eV": {"rev-vdW-DF2": 0.12, "r²SCAN+rVV10": 0.08, "optB88-vdW": 0.16, "RPBE": 0.48}, "in_rev-vdW-DF2": {"copies_by_their_bonds": {"C to 4 Mo": 4}, "bonds_to_the_slab_Å": {"C–Mo": "2.06 to 2.50"}, "to_the_nearest_other_copy_Å": "5.45", "mean_bader_charge_e": -0.97, "work_function_eV": 4.54, "largest_move_of_a_slab_atom_Å": 0.08, "the_last_copy's_wavenumbers_cm-1": "184 486 544 585 639 2960", "structure_Å": "C 8.18 7.71 1.28; H 8.18 7.71 2.38; C -0.91 2.57 1.28; H -0.91 2.57 2.38; C 4.55 2.57 1.28; H 4.55 2.57 2.38; C 2.73 7.71 1.28; H 2.73 7.71 2.38"}}, {"copies": 6, "per_nm²": 5.3, "each_further_copy_eV": {"rev-vdW-DF2": 0.73, "r²SCAN+rVV10": 0.81, "optB88-vdW": 0.74, "RPBE": 1.13, "range": "0.40 eV, 47% of their mean size (0.08 eV without RPBE)", "signs": "agree"}, "mean_of_all_copies_eV": {"rev-vdW-DF2": 0.32, "r²SCAN+rVV10": 0.33, "optB88-vdW": 0.35, "RPBE": 0.69}, "in_rev-vdW-DF2": {"copies_by_their_bonds": {"C to 4 Mo": 6}, "bonds_to_the_slab_Å": {"C–Mo": "2.04 to 2.61"}, "to_the_nearest_other_copy_Å": "3.20", "mean_bader_charge_e": -0.93, "work_function_eV": 4.52, "largest_move_of_a_slab_atom_Å": 0.11, "the_last_copy's_wavenumbers_cm-1": "115 472 564 661 672 2990", "structure_Å": "C 2.71 7.78 1.33; H 2.74 7.83 2.43; C 10.01 2.50 1.33; H 9.99 2.45 2.43; C 4.56 2.50 1.33; H 4.54 2.45 2.43; C 6.36 5.14 1.39; H 6.36 5.14 2.49; C 8.17 7.78 1.33; H 8.19 7.83 2.43; C 0.91 5.14 1.39; H 0.91 5.14 2.49"}}, {"copies": 8, "per_nm²": 7.1, "each_further_copy_eV": {"rev-vdW-DF2": 0.66, "r²SCAN+rVV10": 0.73, "optB88-vdW": 0.67, "RPBE": 1.06, "range": "0.40 eV, 51% of their mean size (0.07 eV without RPBE)", "signs": "agree"}, "mean_of_all_copies_eV": {"rev-vdW-DF2": 0.41, "r²SCAN+rVV10": 0.43, "optB88-vdW": 0.43, "RPBE": 0.79}, "in_rev-vdW-DF2": {"copies_by_their_bonds": {"C to 3 Mo": 8}, "bonds_to_the_slab_Å": {"C–Mo": "2.08 to 2.30"}, "to_the_nearest_other_copy_Å": "3.21", "mean_bader_charge_e": -0.91, "work_function_eV": 4.54, "largest_move_of_a_slab_atom_Å": 0.09, "the_last_copy's_wavenumbers_cm-1": "171 423 565 656 662 2981", "structure_Å": "C 3.88 4.97 1.39; H 3.85 4.99 2.49; C 8.84 5.32 1.39; H 8.87 5.29 2.49; C 1.57 10.46 1.39; H 1.60 10.44 2.49; C 0.25 7.54 1.39; H 0.21 7.56 2.49; C 7.52 2.39 1.39; H 7.48 2.42 2.49; C 1.57 2.75 1.39; H 1.60 2.72 2.49; C 5.20 7.89 1.39; H 5.24 7.86 2.49; C 0.25 -0.18 1.39; H 0.21 -0.15 2.49"}}, {"copies": 10, "per_nm²": 8.9, "each_further_copy_eV": {"rev-vdW-DF2": 1.15, "r²SCAN+rVV10": 1.2, "optB88-vdW": 1.18, "RPBE": 1.66, "range": "0.51 eV, 39% of their mean size (0.05 eV without RPBE)", "signs": "agree"}, "mean_of_all_copies_eV": {"rev-vdW-DF2": 0.55, "r²SCAN+rVV10": 0.58, "optB88-vdW": 0.58, "RPBE": 0.96}, "in_rev-vdW-DF2": {"copies_by_their_bonds": {"C to 3 Mo": 8, "C to 4 Mo": 2}, "bonds_to_the_slab_Å": {"C–Mo": "2.02 to 2.53"}, "to_the_nearest_other_copy_Å": "3.19 to 3.21", "mean_bader_charge_e": -0.88, "work_function_eV": 4.47, "largest_move_of_a_slab_atom_Å": 0.14, "the_last_copy_is_bonded": "C to 4 Mo", "the_last_copy's_wavenumbers_cm-1": "194 504 573 604 650 2969", "structure_Å": "C 4.98 7.98 1.41; H 5.14 7.93 2.50; C 0.62 7.28 1.37; H 0.48 7.37 2.46; C 3.84 4.99 1.38; H 3.78 5.04 2.48; C 1.41 2.92 1.41; H 1.52 2.79 2.50; C 2.30 10.01 1.41; H 2.14 10.07 2.50; C 7.07 2.71 1.38; H 7.14 2.66 2.48; C -2.74 7.70 1.34; H -2.83 7.56 2.43; C 9.50 4.78 1.41; H 9.40 4.91 2.50; C -0.61 0.43 1.37; H -0.49 0.34 2.46; C -0.89 10.30 1.34; H -0.80 10.43 2.43"}}, {"copies": 12, "per_nm²": 10.7, "each_further_copy_eV": {"rev-vdW-DF2": 1.31, "r²SCAN+rVV10": 1.4, "optB88-vdW": 1.37, "RPBE": 1.86, "range": "0.55 eV, 37% of their mean size (0.09 eV without RPBE)", "signs": "agree"}, "mean_of_all_copies_eV": {"rev-vdW-DF2": 0.68, "r²SCAN+rVV10": 0.72, "optB88-vdW": 0.71, "RPBE": 1.11}, "in_rev-vdW-DF2": {"copies_by_their_bonds": {"C to 3 Mo": 8, "C to 4 Mo": 4}, "bonds_to_the_slab_Å": {"C–Mo": "2.01 to 2.52"}, "to_the_nearest_other_copy_Å": "3.09 to 3.15", "mean_bader_charge_e": -0.84, "work_function_eV": 4.49, "largest_move_of_a_slab_atom_Å": 0.12, "the_last_copy_is_bonded": "C to 4 Mo", "the_last_copy's_wavenumbers_cm-1": "207 491 570 638 679 2972", "structure_Å": "C 4.90 8.11 1.40; H 5.14 7.94 2.46; C 0.55 7.32 1.40; H 0.32 7.49 2.46; C 3.08 5.54 1.40; H 3.32 5.37 2.46; C 1.26 2.96 1.40; H 1.50 2.80 2.46; C 2.37 9.89 1.40; H 2.13 10.06 2.46; C 7.83 2.18 1.40; H 7.59 2.35 2.46; C 8.18 7.71 1.37; H 8.18 7.71 2.47; C -1.26 4.75 1.40; H -1.50 4.92 2.46; C 10.35 0.39 1.40; H 10.59 0.23 2.46; C 2.73 0.00 1.37; H 2.73 0.00 2.47; C 4.54 2.57 1.37; H 4.55 2.57 2.47; C 6.36 5.14 1.37; H 6.36 5.14 2.47"}}, {"copies": 14, "per_nm²": 12.5, "each_further_copy_eV": {"rev-vdW-DF2": 2.57, "r²SCAN+rVV10": 3.07, "optB88-vdW": 2.71, "RPBE": 3.28, "range": "0.71 eV, 24% of their mean size (0.50 eV without RPBE)", "signs": "agree"}, "mean_of_all_copies_eV": {"rev-vdW-DF2": 0.95, "r²SCAN+rVV10": 1.06, "optB88-vdW": 1.0, "RPBE": 1.42}, "in_rev-vdW-DF2": {"copies_by_their_bonds": {"C to 3 Mo": 10, "C to 4 Mo": 4}, "bonds_to_the_slab_Å": {"C–Mo": "2.00 to 2.29"}, "to_the_nearest_other_copy_Å": "2.55 to 2.96", "mean_bader_charge_e": -0.8, "work_function_eV": 4.27, "largest_move_of_a_slab_atom_Å": 0.72, "the_last_copy_is_bonded": "C to 4 Mo", "the_last_copy's_wavenumbers_cm-1": "417 497 540 560 696 2839", "structure_Å": "C 1.66 2.61 1.01; H 1.68 2.51 2.12; C 6.32 10.43 1.44; H 6.54 10.60 2.51; C 1.86 8.15 1.43; H 1.91 8.11 2.52; C 9.89 2.69 1.11; H 9.99 2.68 2.21; C 0.44 5.55 1.40; H 0.52 5.37 2.48; C 8.65 5.44 1.42; H 8.80 5.39 2.51; C 7.06 0.20 1.45; H 6.77 0.37 2.50; C 5.93 5.55 1.40; H 6.04 5.41 2.49; C 4.75 8.13 1.43; H 4.85 8.13 2.53; C 3.17 5.63 1.39; H 3.23 5.44 2.48; C 7.11 2.72 1.11; H 7.10 2.73 2.22; C -3.08 8.04 1.43; H -3.02 7.99 2.53; C -0.61 9.76 1.50; H -0.61 9.73 2.60; C 4.40 2.64 1.11; H 4.49 2.71 2.21"}}, {"copies": 16, "per_nm²": 14.3, "each_further_copy_eV": {"rev-vdW-DF2": 2.14, "r²SCAN+rVV10": 2.42, "optB88-vdW": 2.25, "RPBE": 2.81, "range": "0.67 eV, 28% of their mean size (0.28 eV without RPBE)", "signs": "agree"}, "mean_of_all_copies_eV": {"rev-vdW-DF2": 1.1, "r²SCAN+rVV10": 1.23, "optB88-vdW": 1.15, "RPBE": 1.59}, "in_rev-vdW-DF2": {"copies_by_their_bonds": {"C to 3 Mo": 12, "C to 4 Mo": 4}, "bonds_to_the_slab_Å": {"C–Mo": "2.02 to 2.14"}, "to_the_nearest_other_copy_Å": "2.64 to 2.73", "mean_bader_charge_e": -0.75, "work_function_eV": 4.21, "largest_move_of_a_slab_atom_Å": 0.77, "the_last_copy_is_bonded": "C to 3 Mo", "the_last_copy's_wavenumbers_cm-1": "330 396 554 650 715 2975", "structure_Å": "C 9.43 2.78 1.37; H 9.61 2.74 2.46; C 5.76 5.71 1.40; H 5.80 5.65 2.50; C 0.68 5.27 1.07; H 0.71 5.12 2.18; C 6.67 3.14 1.40; H 6.71 3.07 2.50; C -0.23 7.84 1.07; H -0.20 7.70 2.17; C 4.86 8.28 1.40; H 4.89 8.22 2.50; C 1.59 2.70 1.07; H 1.62 2.55 2.18; C 4.08 3.62 1.50; H 4.11 3.64 2.60; C 7.58 0.57 1.40; H 7.62 0.50 2.50; C -1.14 10.41 1.07; H -1.11 10.26 2.17; C 10.34 0.21 1.37; H 10.52 0.16 2.46; C 3.17 6.19 1.50; H 3.20 6.21 2.60; C 4.99 1.05 1.50; H 5.02 1.07 2.60; C 2.26 8.76 1.50; H 2.29 8.78 2.60; C -3.30 7.93 1.37; H -3.12 7.88 2.46; C 8.52 5.35 1.37; H 8.69 5.31 2.46"}}], "denser_layers": "With 17 copies PET-MAD's relaxations left no such layer: two copies came within bonding distance (32 starts). DFT didn't try that count. So the last row is where the search ended, and a real layer may saturate before or after it.", "unevenness": "In rev-vdW-DF2 these counts lie above patches of a thinner and a denser layer: 14 (0.43 eV a cell). Either the copies gather into islands, or the cell or the search missed a lower arrangement.", "lower_structures": ["In rev-vdW-DF2, with 14 in the cell, a start in which two copies came within bonding distance ended 4.71 eV a cell lower, so that layer is at best metastable."], "whether_the_methods_agree_on_further_copies": {"margin_eV": 0.05, "on_each_member's_sign": {"agree": 8, "disagree": 0}, "on_each_pair's_order": {"agree": 28, "disagree": 0}}, "doubts": ["Some of these results are doubtful; see the notes after them."], "notes_on_the_results": {"doubts": ["The layer of 13 has no energy. In DFT two copies joined."]}, "run_times": ["a search for a fragment's layers with the learned potential PET-MAD (100 atoms): 1,693 s on 16 vCPUs (AMD EPYC).", "anneals by molecular dynamics, and relaxations with a learned potential, and not DFT, 9 runs (66 to 96 atoms): 76 to 115 s each on one shared H100.", "relaxations with a learned potential, and not DFT, 9 runs (66 to 96 atoms): 1 to 3 s each on one shared H100.", "rev-vdW-DF2 relaxation of a slab in our DFT code, 32 runs (64 to 96 atoms): 29 to 287 s each on 16 vCPUs (AMD EPYC).", "rev-vdW-DF2 single point on a slab in our DFT code, with a search for lower electronic states, 10 runs (64 to 96 atoms): 19 to 292 s each on 16 vCPUs (AMD EPYC).", "r²SCAN+rVV10 single point on a slab in our DFT code, with a search for lower electronic states, 9 runs (64 to 96 atoms): 103 to 184 s each on 16 vCPUs (AMD EPYC).", "optB88-vdW single point on a slab in our DFT code, with a search for lower electronic states, 9 runs (64 to 96 atoms): 36 to 71 s each on 16 vCPUs (AMD EPYC).", "RPBE single point on a slab in our DFT code, with a search for lower electronic states, 9 runs (64 to 96 atoms): 29 to 42 s each on 16 vCPUs (AMD EPYC).", "rev-vdW-DF2 force constants of an adsorbate by finite differences in our DFT code, 8 runs (66 to 96 atoms): 129 to 244 s each on 16 vCPUs (AMD EPYC)."]}